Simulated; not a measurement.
{"formula": "ZrRhP", "space_group": "Pnma", "property": "electric field gradients and quadrupole couplings", "method": {"name": "r²SCAN", "program": "dft", "known_error": "In our tests on 74 crystals, 83 quadrupole couplings of various elements lay typically 10% from the measured ones, and within 25% four times in five, though small ones can be far off."}, "notes": ["The gradients are for atoms at rest. Vzz is the tensor's principal value of largest size. A coupling is the size of eQVzz/h, for the isotope's tabulated quadrupole moment Q (Stone, IAEA, INDC(NDS)-0833, 2021)."], "caution": "Some of these results are doubtful; see the notes after them.", "values": {"sites": {"Zr": {"Vzz_1e21_V_per_m2": -3.7, "asymmetry": 0.1, "Vzz_axis": "along c", "isotope": "91Zr", "quadrupole_coupling_size_MHz": 15.8, "highest_NQR_line_MHz": 4.72}, "Rh": {"Vzz_1e21_V_per_m2": -1.11, "asymmetry": 0.84}, "P": {"Vzz_1e21_V_per_m2": 2.73, "asymmetry": 0.09}}}, "structure": {"cell": {"a": 6.517, "b": 3.799, "c": 7.407}, "sites": [["Zr", "4c", 0.0267, 0.25, 0.1807], ["Rh", "4c", 0.1436, 0.25, 0.5626], ["P", "4c", 0.2604, 0.25, 0.878]], "relaxed_in": "r²SCAN", "starting_structure": "a calculated one from the Materials Project"}, "ground_state": {"method": "r²SCAN", "program": "dft", "energy_above_hull_meV_per_atom": 0, "magnetic_order": "none"}, "notes_on_the_results": {"notes": ["At Rh and P, a coarser mesh of k-points may change the gradient by up to a quarter, or by 0.04 × 10²¹ V/m² where it is small.", "Where the asymmetry is near 1, Vzz's sign and axis say little.", "The remaining notes are on the crystal's structure and ground state.", "The ground state's bands, in r²SCAN, touch or overlap only slightly, and that functional can close a real gap."]}, "run_times": {"this_property": ["r²SCAN single point with electric field gradients, 2 runs (12 atoms): 6 s (500 k-points) and 10 s (1,008 k-points) on 16 vCPUs (AMD EPYC)."]}}